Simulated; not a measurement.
{"material": "amorphous Mg₀.₉Zr₀.₁O₁.₁ on 4H-SiC", "family": "amorphous insulators on GaN and silicon carbide", "design": {"channel": "4H-SiC", "host": "Mg", "guest": "Zr", "share": 0.1, "nitrogen": 0}, "what": "one cell of amorphous Mg₀.₉Zr₀.₁O₁.₁", "formula": "Mg54Zr6O66", "method": "Quenched from the melt with the learned potential PET-MAD, which also gave the vibrations, and relaxed with its cell in r²SCAN (our DFT code). The gap with vibrations is from one snapshot, so its difference from the gap at rest is noisy. A gap is at Γ. It passes over one filled level for every 20 anions, and up to as many empty ones that are spread over fewer than ten atoms. The optical permittivity is from r²SCAN in VASP.", "check_against_measurements": {"summary": "Barriers for holes were compared with 18 photoemission values from three groups, mostly of simple oxides on GaN. A change of insulator within one group's values was 0.63 eV off, against 1.03 eV for predicting no change, but among the metal oxides alone it was hardly better than predicting no change. Barriers for electrons failed the same check (1.6 eV off, no better than no change), and oxynitrides, the interface's own dipole and the other properties are unchecked.", "properties": {"barrier for holes": {"bar": "missed, with an error in a change of 0.63 eV, where 0.5 was allowed and predicting no change gives 1.03", "least_change_taken_as_resolved": "0.65 eV"}}, "failed": {"barrier for electrons": "an error in a change of 1.63 eV, against a bar of 0.50 and 1.60 for predicting no change"}}, "known_limit": "Against 12 measured cases on GaN and SiC, ten of this method's conduction edges were within about 0.8 eV, as often high as low. MgO's was about 3 eV too low, and that of an oxide of Al and Ti 1.5 eV too high. So a change in the barrier for electrons between insulators was no better than predicting none.", "caveats": ["By our own rule, a cell is partly crystallised if its cations' strongest Bragg peak is over half a perfect crystal's. Glassy ones have 0.15 to 0.4 of it, and some lie between.", "The hybrid's gaps of these glasses can miss those of real films by about 2 eV either way. Silica's is 9.9 eV against a measured 8.9 (Afanas'ev and Stesmans, 2000), and MgO's barriers on GaN are 2.3 eV for holes and 0.1 for electrons, against a measured 1.2 and 2.8 (Supardan and colleagues, 2019)."], "quench_ps": 14.4, "partly_crystallised": false, "density_g_cm3": 3.224, "optical_permittivity_zz": 3.068, "gap_ev": {"r2scan": 3.524, "hse06": 4.477, "dielectric_dependent_pbe0": 5.915, "dielectric_dependent_pbe0_with_vibrations": 5.664}, "cations": {"Mg": {"anions_around": 4.463, "median_bond_angstrom": 2.005}, "Zr": {"anions_around": 6.0, "median_bond_angstrom": 2.116}}, "largest_force_left_ev_angstrom": 0.028, "structure_from_learned_potential": {"lattice_angstrom": [[11.469, 0.0, 0.0], [0.0, 11.469, 0.0], [0.0, 0.0, 11.469]], "sites_fractional": [["Mg", 0.3534, 0.9979, 0.7401], ["Mg", 0.078, 0.1441, 0.7913], ["O", 0.0801, 0.2981, 0.4795], ["O", 0.7651, 0.4915, 0.1081], ["Mg", 0.6966, 0.6577, 0.0528], ["Mg", 0.875, 0.3816, 0.7744], ["O", 0.8085, 0.9057, 0.6027], ["Mg", 0.5921, 0.8042, 0.2848], ["Mg", 0.2117, 0.4337, 0.4467], ["O", 0.5956, 0.9991, 0.5725], ["O", 0.5998, 0.7853, 0.9808], ["O", 0.4908, 0.928, 0.8056], ["Mg", 0.6964, 0.0223, 0.1515], ["O", 0.2, 0.6007, 0.3744], ["Mg", 0.7873, 0.8569, 0.9475], ["O", 0.0087, 0.4005, 0.0302], ["Mg", 0.1124, 0.8909, 0.8692], ["O", 0.0171, 0.474, 0.7829], ["Mg", 0.9594, 0.0137, 0.0771], ["Zr", 0.2212, 0.1069, 0.0058], ["O", 0.7882, 0.4138, 0.4859], ["O", 0.1497, 0.0648, 0.4397], ["Mg", 0.7736, 0.2572, 0.577], ["O", 0.2187, 0.4843, 0.6152], ["O", 0.269, 0.888, 0.261], ["O", 0.0894, 0.7749, 0.5401], ["O", 0.6605, 0.2177, 0.7418], ["Mg", 0.4808, 0.1869, 0.0406], ["Mg", 0.4851, 0.7561, 0.8291], ["Mg", 0.8402, 0.5482, 0.5792], ["Zr", 0.0327, 0.6517, 0.4021], ["Mg", 0.6441, 0.9213, 0.7162], ["O", 0.2561, 0.493, 0.96], ["O", 0.8293, 0.8998, 0.1083], ["O", 0.3371, 0.2303, 0.9572], ["Mg", 0.888, 0.9737, 0.7359], ["Mg", 0.5472, 0.1544, 0.6289], ["Zr", 0.3915, 0.0209, 0.2357], ["O", 0.0387, 0.0277, 0.669], ["Mg", 0.3336, 0.2611, 0.7795], ["Zr", 0.7153, 0.156, 0.9095], ["O", 0.472, 0.1894, 0.2113], ["Mg", 0.0229, 0.4244, 0.1919], ["Mg", 0.9246, 0.7872, 0.5883], ["Mg", 0.3112, 0.1433, 0.4981], ["O", 0.8133, 0.3046, 0.9058], ["O", 0.2226, 0.6805, 0.1314], ["Mg", 0.9673, 0.7072, 0.8527], ["O", 0.9609, 0.2935, 0.2772], ["Mg", 0.6184, 0.4089, 0.4654], ["O", 0.3976, 0.6649, 0.7064], ["Mg", 0.5075, 0.9312, 0.9803], ["O", 0.2397, 0.1443, 0.1904], ["Zr", 0.1204, 0.2132, 0.3172], ["O", 0.9041, 0.665, 0.6992], ["O", 0.4512, 0.6894, 0.2401], ["Mg", 0.2123, 0.6545, 0.9385], ["O", 0.5969, 0.072, 0.0097], ["Mg", 0.775, 0.5493, 0.2782], ["O", 0.1441, 0.7294, 0.7884], ["Mg", 0.2589, 0.7474, 0.6598], ["O", 0.3085, 0.9014, 0.6016], ["O", 0.7376, 0.4785, 0.7243], ["O", 0.6151, 0.4681, 0.3006], ["Mg", 0.4669, 0.6901, 0.0697], ["Mg", 0.7386, 0.0212, 0.4624], ["O", 0.5399, 0.7603, 0.4558], ["Mg", 0.5624, 0.1687, 0.3581], ["Mg", 0.8626, 0.1558, 0.2977], ["O", 0.427, 0.0516, 0.4062], ["O", 0.1808, 0.3827, 0.2343], ["Mg", 0.9265, 0.256, 0.0206], ["O", 0.7035, 0.1133, 0.2942], ["O", 0.0108, 0.0737, 0.2426], ["O", 0.8221, 0.1292, 0.0602], ["O", 0.0362, 0.6454, 0.9938], ["O", 0.9367, 0.2591, 0.674], ["O", 0.5831, 0.3117, 0.9803], ["O", 0.9453, 0.8764, 0.8632], ["O", 0.2922, 0.2781, 0.3983], ["O", 0.168, 0.2838, 0.7814], ["O", 0.6367, 0.7439, 0.6989], ["Mg", 0.525, 0.6678, 0.5986], ["Mg", 0.0732, 0.5932, 0.6751], ["O", 0.8563, 0.144, 0.4725], ["Mg", 0.3805, 0.4974, 0.6616], ["Mg", 0.7475, 0.6407, 0.7754], ["Mg", 0.8343, 0.8149, 0.2575], ["O", 0.3589, 0.7606, 0.9578], ["O", 0.3772, 0.1488, 0.6584], ["O", 0.75, 0.9976, 0.834], ["Mg", 0.6178, 0.3754, 0.8013], ["Mg", 0.1074, 0.9457, 0.2967], ["O", 0.5329, 0.9339, 0.1922], ["O", 0.9482, 0.5359, 0.2934], ["O", 0.7125, 0.696, 0.2206], ["O", 0.4448, 0.3948, 0.7832], ["O", 0.2163, 0.026, 0.843], ["Zr", 0.5986, 0.4259, 0.1208], ["O", 0.008, 0.5215, 0.5263], ["Mg", 0.2887, 0.7169, 0.2846], ["Mg", 0.4615, 0.916, 0.5088], ["Mg", 0.0877, 0.3665, 0.6523], ["Mg", 0.9033, 0.5324, 0.0002], ["O", 0.1174, 0.911, 0.049], ["O", 0.8105, 0.6695, 0.9288], ["Mg", 0.0011, 0.1518, 0.552], ["O", 0.3589, 0.9986, 0.0506], ["Mg", 0.9423, 0.3924, 0.4219], ["O", 0.5525, 0.5528, 0.0135], ["Mg", 0.0608, 0.752, 0.1178], ["Mg", 0.7111, 0.7955, 0.5043], ["Mg", 0.1451, 0.9413, 0.5631], ["Mg", 0.2575, 0.5064, 0.1328], ["O", 0.4123, 0.4192, 0.137], ["O", 0.6044, 0.2478, 0.501], ["O", 0.0128, 0.7941, 0.2802], ["O", 0.8465, 0.6878, 0.4654], ["O", 0.4978, 0.5188, 0.521], ["Mg", 0.5114, 0.5958, 0.3656], ["O", 0.049, 0.1413, 0.969], ["Mg", 0.2739, 0.8467, 0.0804], ["O", 0.7264, 0.8862, 0.3628], ["Mg", 0.1222, 0.4077, 0.8993], ["Mg", 0.4086, 0.4205, 0.9524], ["Mg", 0.3403, 0.2981, 0.2349]]}, "structure_after_r2scan": {"lattice_angstrom": [[11.488, -0.069, 0.199], [-0.069, 11.582, -0.094], [0.199, -0.094, 11.291]], "sites_fractional": [["Mg", 0.3541, 0.9946, 0.7431], ["Mg", 0.0802, 0.1356, 0.81], ["O", 0.0905, 0.2903, 0.4857], ["O", 0.7596, 0.4856, 0.1079], ["Mg", 0.6921, 0.6518, 0.0563], ["Mg", 0.8743, 0.3872, 0.7748], ["O", 0.8082, 0.9024, 0.607], ["Mg", 0.5933, 0.8023, 0.2827], ["Mg", 0.2103, 0.4371, 0.4394], ["O", 0.596, 0.9999, 0.5742], ["O", 0.6022, 0.7816, 0.9818], ["O", 0.4923, 0.9273, 0.8057], ["Mg", 0.6963, 0.0223, 0.157], ["O", 0.203, 0.6044, 0.3722], ["Mg", 0.7903, 0.8504, 0.9514], ["O", 0.0002, 0.4025, 0.0361], ["Mg", 0.1127, 0.8812, 0.8773], ["O", 0.0184, 0.4783, 0.781], ["Mg", 0.9601, 0.0148, 0.0874], ["Zr", 0.2277, 0.0991, 0.0127], ["O", 0.7803, 0.4475, 0.4469], ["O", 0.1528, 0.0648, 0.44], ["Mg", 0.7579, 0.2497, 0.5874], ["O", 0.2156, 0.4868, 0.6112], ["O", 0.2744, 0.8916, 0.2636], ["O", 0.09, 0.7767, 0.5403], ["O", 0.6597, 0.213, 0.7435], ["Mg", 0.4864, 0.1846, 0.033], ["Mg", 0.4836, 0.7572, 0.8246], ["Mg", 0.8402, 0.5526, 0.5681], ["Zr", 0.0328, 0.6555, 0.3903], ["Mg", 0.6479, 0.9191, 0.7151], ["O", 0.2487, 0.4922, 0.9616], ["O", 0.8293, 0.9017, 0.1117], ["O", 0.3408, 0.2236, 0.9534], ["Mg", 0.8892, 0.9715, 0.7389], ["Mg", 0.5418, 0.1511, 0.6313], ["Zr", 0.3969, 0.0232, 0.2376], ["O", 0.0317, 0.0436, 0.6725], ["Mg", 0.3243, 0.2603, 0.7794], ["Zr", 0.7246, 0.1526, 0.9082], ["O", 0.4756, 0.1925, 0.2068], ["Mg", 0.0224, 0.4236, 0.2015], ["Mg", 0.9242, 0.7851, 0.5907], ["Mg", 0.308, 0.1482, 0.499], ["O", 0.8716, 0.2457, 0.8667], ["O", 0.2255, 0.6823, 0.1348], ["Mg", 0.9684, 0.6984, 0.8504], ["O", 0.9599, 0.2993, 0.2929], ["Mg", 0.6137, 0.4131, 0.4619], ["O", 0.3928, 0.6667, 0.7044], ["Mg", 0.5168, 0.9296, 0.9817], ["O", 0.2442, 0.1432, 0.1944], ["Zr", 0.1202, 0.2135, 0.3211], ["O", 0.9004, 0.6583, 0.6956], ["O", 0.4529, 0.6891, 0.2368], ["Mg", 0.2134, 0.6527, 0.9343], ["O", 0.6035, 0.0699, 0.0132], ["Mg", 0.7764, 0.5394, 0.2861], ["O", 0.1442, 0.7264, 0.7854], ["Mg", 0.2575, 0.7484, 0.6538], ["O", 0.3074, 0.9023, 0.6015], ["O", 0.7309, 0.4715, 0.7321], ["O", 0.5959, 0.4584, 0.2942], ["Mg", 0.4658, 0.6864, 0.0636], ["Mg", 0.7324, 0.0243, 0.4552], ["O", 0.539, 0.7626, 0.456], ["Mg", 0.5582, 0.18, 0.3594], ["Mg", 0.8581, 0.1617, 0.2928], ["O", 0.43, 0.0574, 0.4094], ["O", 0.1798, 0.3831, 0.2415], ["Mg", 0.9359, 0.2506, 0.0222], ["O", 0.6984, 0.1139, 0.3026], ["O", 0.0113, 0.079, 0.2487], ["O", 0.8217, 0.138, 0.0764], ["O", 0.0416, 0.6525, 0.9932], ["O", 0.9143, 0.3103, 0.626], ["O", 0.5999, 0.304, 0.9716], ["O", 0.9472, 0.8702, 0.858], ["O", 0.3008, 0.2827, 0.3997], ["O", 0.1569, 0.2811, 0.7825], ["O", 0.6367, 0.7384, 0.7012], ["Mg", 0.5244, 0.6695, 0.597], ["Mg", 0.0731, 0.5924, 0.6639], ["O", 0.85, 0.1462, 0.4753], ["Mg", 0.3758, 0.4997, 0.6591], ["Mg", 0.744, 0.6348, 0.7817], ["Mg", 0.8364, 0.809, 0.2586], ["O", 0.3595, 0.7561, 0.9551], ["O", 0.3731, 0.1458, 0.6611], ["O", 0.7501, 0.9923, 0.8393], ["Mg", 0.6048, 0.3704, 0.7969], ["Mg", 0.1112, 0.9517, 0.2963], ["O", 0.5348, 0.9321, 0.1946], ["O", 0.9568, 0.5721, 0.2469], ["O", 0.7124, 0.6871, 0.2271], ["O", 0.4361, 0.3934, 0.7801], ["O", 0.2128, 0.0194, 0.8446], ["Zr", 0.5948, 0.4222, 0.116], ["O", 0.0074, 0.5208, 0.5077], ["Mg", 0.2931, 0.7226, 0.2867], ["Mg", 0.4623, 0.9192, 0.5073], ["Mg", 0.0896, 0.3686, 0.6528], ["Mg", 0.9109, 0.5484, 0.0347], ["O", 0.1219, 0.9091, 0.0564], ["O", 0.8138, 0.6664, 0.9356], ["Mg", 0.9927, 0.1584, 0.5564], ["O", 0.3651, 0.995, 0.05], ["Mg", 0.933, 0.3677, 0.4557], ["O", 0.5514, 0.5482, 0.0073], ["Mg", 0.066, 0.7486, 0.1263], ["Mg", 0.7142, 0.7969, 0.5006], ["Mg", 0.1441, 0.9457, 0.5663], ["Mg", 0.2547, 0.5094, 0.1386], ["O", 0.4067, 0.4175, 0.1288], ["O", 0.6016, 0.2556, 0.5086], ["O", 0.0155, 0.8061, 0.285], ["O", 0.8535, 0.6942, 0.4595], ["O", 0.4955, 0.5223, 0.52], ["Mg", 0.5083, 0.5942, 0.3601], ["O", 0.0581, 0.1351, 0.9886], ["Mg", 0.2781, 0.8453, 0.0819], ["O", 0.7261, 0.8868, 0.3599], ["Mg", 0.113, 0.4126, 0.9008], ["Mg", 0.3986, 0.422, 0.9511], ["Mg", 0.3428, 0.2986, 0.233]]}, "run_times": ["r²SCAN and HSE06 on the channel's crystal in our DFT code (8 atoms): 8 s on 16 vCPUs (Intel Xeon).", "melt, quench and vibrations of the glass with PET-MAD, 6 runs (126 atoms): 2,578 to 4,205 s each on 4 vCPUs (AMD EPYC).", "r²SCAN relaxation of the glass in our DFT code, 6 runs (126 atoms): 123 to 286 s each on 16 vCPUs (AMD EPYC, Intel Xeon).", "levels of the glass in our DFT code, once with HSE06 and twice with dielectric-dependent PBE0, 6 runs (126 atoms): 261 to 493 s each on 16 vCPUs (AMD EPYC, Intel Xeon).", "melt and quench of the insulator on the channel with PET-MAD, 10 runs (298 atoms): 1,507 to 1,904 s each on 16 vCPUs (AMD EPYC).", "r²SCAN relaxation of the stack in our DFT code, 10 runs (394 atoms): 179 to 735 s each on 16 vCPUs (AMD EPYC, Intel Xeon)."]}